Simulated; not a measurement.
{"formula": "AlCmO3", "space_group": "R-3c", "property": "lattice thermal conductivity", "of": {"temperature_K": 600}, "method": {"name": "the phonons' Boltzmann equation with three-phonon, four-phonon and isotope scattering but none by spins, and wave-like tunnelling between branches, on forces from r²SCAN", "program": "The DFT code, phono3py 4.13 and FourPhonon 1.3, with our own scripts for the force constants"}, "notes": ["The crystal is taken as perfectly ordered, and any mixing of its elements on one kind of site, as in a solid solution, would usually lower the conductivity, and greatly if their masses differ widely.", "The conductivity is a mean over directions, for the perfect lattice as it is at 0 K, whether or not that survives to this temperature.", "The force constants were fitted to the forces in 96 randomly displaced supercells, with Born charges found by perturbation theory with PBEsol+U, on the crystal as relaxed in that, with a U of 4 eV on Cm.", "The forces are those of the antiferromagnetic state that was calculated, at 0 K. Heat that the spins carry is left out, and so is their scattering of phonons. That scattering would lower the lattice's part, above all where the spins are disordered. In our test at 300 K, MnF₂, MnO and MnTe, and NiO and Fe₂O₃ with a U, came out at 0.7 to 1.4 times their measured conductivities, but Cr₂O₃ at 3.4 times.", "The strongest bonds set the cubic forces' share, which says little of a loosely held atom.", "The carriers' medians are weighted by the heat that each mode carries, and that of the free path needn't be the product of the other two. These medians follow whichever modes still carry the heat, so more scattering can raise them.", "Branches are counted from the lowest at each wavevector.", "The phonons' mesh has 1,215 wavevectors, and a listed mode's share of the heat is that of all its equivalent wavevectors together. The modes nearest Γ also stand for the longer waves that the mesh misses, so their shares, and those of the lowest frequencies, depend on the mesh. The four-phonon rates are sampled at random, so the lifetime and share of a mode that is scattered mostly that way can be far off.", "Tunnelling between branches is in the conductivity, and is left out of the shares of the heat and of the medians.", "The heat capacity and the diffusivity too are the vibrations' alone.", "Cm is taken as one isotope, and the defects that radioactive decay leaves in a real crystal, which lower its conductivity, are left out.", "Wavevectors q are in the reciprocal axes of the conventional cell.", "The vibrations are calculated without spin–orbit coupling, which can shift them with such heavy atoms.", "We haven't tested the vibrations of any compound of Np, Pu, Am or Cm against measurement.", "The remaining notes are on the crystal's structure and ground state.", "Nearly all the compounds of Cm from which the hull is built are copies of like elements' compounds, so a missing competing phase is likelier than usual.", "The gap in r²SCAN is typically 20 to 30% too narrow, by our tests.", "With spin–orbit coupling a gap in r²SCAN is usually too narrow, so it needn't be nearer the real one than the gap without.", "r²SCAN can choose the wrong magnetic order, or give one to a crystal that really has none."], "caution": "Some of these results are doubtful; see the notes after them.", "structure": {"cell": {"a": 5.333, "c": 12.881}, "sites": [["Al", "6b", 0, 0, 0], ["Cm", "6a", 0, 0, 0.25], ["O", "18e", 0.4444, 0, 0.25]], "relaxed_in": "r²SCAN", "starting_structure": "a guess, made by putting other elements into another crystal's structure, with its cell estimated from like compounds, by learned potentials and a fit to DFT's volumes"}, "values": {"conductivity_W_per_m_K": 3.5, "conductivity_by_axis_W_per_m_K": {"a": 3.2, "b": 3.2, "c": 4.3}, "isotopically_pure_conductivity_W_per_m_K": 3.5, "conductivity_in_100_nm_grains_W_per_m_K": 3.3, "conductivity_by_axis_within_one_100_nm_grain_W_per_m_K": {"a": 2.9, "b": 2.9, "c": 4.0}, "frequency_below_which_heat_is_carried_in_100_nm_grains_cm-1": {"50%": 252, "90%": 568}, "percent_of_heat_by_the_lowest_three_branches_in_100_nm_grains": 31, "lattice_thermal_diffusivity_mm2_per_s": 0.98, "isochoric_heat_capacity_MJ_per_m3_K": 3.61, "heat_carriers": {"median_free_path_nm": 1.4, "median_speed_km_per_s": 2.9, "median_lifetime_ps": 0.42, "percent_of_heat_capacity_that_carries_half_the_heat": 11}, "frequency_below_which_heat_is_carried_cm-1": {"50%": 224, "90%": 557}, "percent_of_heat_by_frequency_cm-1": {"0 to 100": 41, "100 to 200": 6, "200 to 300": 12, "300 to 400": 16, "400 to 500": 13, "500 to 600": 9, "over 600": 4}, "percent_of_heat_by_branch": {"1": 10, "2": 19, "3": 8, "4": 2, "5": 2, "6": 2, "7 to 30": 57}, "modes_that_carry_the_most_heat": [{"branch": 2, "at": "q = (1/9, 0, 0)", "equivalent_wavevectors": 6, "frequency_cm-1": 27, "speed_km_per_s": 3.3, "lifetime_ps": 22, "percent_of_heat": 3.4}, {"branch": 2, "at": "q = (0, 1/9, 1/5)", "equivalent_wavevectors": 6, "frequency_cm-1": 35, "speed_km_per_s": 3.4, "lifetime_ps": 16, "percent_of_heat": 2.1}, {"branch": 2, "at": "q = (1/9, 0, 1/5)", "equivalent_wavevectors": 6, "frequency_cm-1": 32, "speed_km_per_s": 3.0, "lifetime_ps": 16, "percent_of_heat": 1.8}, {"branch": 3, "at": "q = (1/9, 0, 0)", "equivalent_wavevectors": 6, "frequency_cm-1": 47, "speed_km_per_s": 5.0, "lifetime_ps": 4.5, "percent_of_heat": 1.7}, {"branch": 1, "at": "q = (1/9, 0, 0)", "equivalent_wavevectors": 6, "frequency_cm-1": 26, "speed_km_per_s": 3.0, "lifetime_ps": 12, "percent_of_heat": 1.6}, {"branch": 3, "at": "q = (1/9, 0, 1/5)", "equivalent_wavevectors": 6, "frequency_cm-1": 57, "speed_km_per_s": 5.2, "lifetime_ps": 5.1, "percent_of_heat": 1.6}, {"branch": 1, "at": "q = (1/9, 0, 1/5)", "equivalent_wavevectors": 6, "frequency_cm-1": 29, "speed_km_per_s": 2.9, "lifetime_ps": 13, "percent_of_heat": 1.3}, {"branch": 2, "at": "q = (0, 1/9, 2/5)", "equivalent_wavevectors": 6, "frequency_cm-1": 46, "speed_km_per_s": 3.0, "lifetime_ps": 12, "percent_of_heat": 1.0}], "heat_capacity_weighted_anharmonic_linewidth_percent_of_frequency": 5.4, "cubic_forces_at_classical_thermal_displacements_percent_of_harmonic": 15, "four_phonon_percent_of_heat_carrying_phonons_scattering": 26, "tunnelling_percent_of_conductivity": 22}, "ground_state": {"method": "r²SCAN", "program": "dft", "energy_above_hull_meV_per_atom": 0, "magnetic_order": "antiferromagnetic"}, "notes_on_the_results": {"notes": ["The conductivity would be 42% higher without four-phonon scattering, and 1% lower in the relaxation-time approximation.", "Our own correction for the longest sound waves, which phono3py's mesh samples poorly, gives 5% of the conductivity.", "The grains' walls are taken to scatter every phonon. The conductivity in grains includes 0.77 W/(m K) of tunnelling, which was calculated again with the walls' scattering added to the modes' widths. The values by axis within one grain include tunnelling.", "Tunnelling isn't calculated again for the mean values without four-phonon scattering and with one isotope of each element, but is held at 0.77 W/(m K).", "By the fitted force constants, the lowest optical mode at Γ is 46 cm⁻¹, with 62% of its kinetic energy on O and 38% on Cm; and the lowest mode of the waves that double the cell, at q = (0, 1/2, 1), is 54 cm⁻¹, with 91% of its kinetic energy on Cm. A mode can be low because its atoms are heavy, so these shares needn't show which atom is held most loosely.", "At 600 K its phonons are strongly damped. Heat then also shifts their frequencies, which is left out, and can change the value by a third or more.", "A separate calculation of its harmonic spectrum, by frozen waves, found no imaginary mode at its own wavevectors."], "on_the_method": {"known_error": "In our test of r²SCAN near 300 K on 7 crystals with such strongly damped phonons, it was typically a factor of 1.4 from the measured value, and mostly too low. None of those was a metal or a magnet, or held hydrogen."}}, "run_times": {"this_property": ["Drawing of randomly displaced supercells: 1 s on 4 vCPUs (AMD EPYC).", "r²SCAN single point, 82 runs (spin-polarised): from 17 s (30 atoms, 24 k-points) to 2.1 min (50 atoms, 16 k-points) on 16 vCPUs, summing to 74 min.", "r²SCAN single point, 18 runs (spin-polarised): from 26 s (30 atoms, 9 k-points) to 2.2 min (30 atoms, 12 k-points) on 4 vCPUs, summing to 22 min.", "PBEsol+U single point, 2 runs (10 atoms, spin-polarised): 8 s (108 k-points) and 15 s (7×7×7 k-mesh) on 4 vCPUs (AMD EPYC).", "PBEsol+U relaxation (10 atoms, 108 k-points, spin-polarised, 6 steps): 24 s on 4 vCPUs (AMD EPYC).", "PBEsol+U single point with band energies, 3 runs (10 atoms, 7×7×7 k-mesh, spin-polarised): from 17 s (bands at 11 k-points) to 24 s (bands at 67 k-points) on 4 vCPUs (AMD EPYC), summing to 59 s.", "PBEsol+U DFPT permittivity and Born charges with their ground state (10 atoms, 108 k-points, 144-point k-mesh for the field's response in a reduced basis, 768-point k-mesh for the sum of the electric susceptibility, spin-polarised): 55 s on 16 vCPUs (AMD EPYC).", "phono3py and FourPhonon, phonon Boltzmann transport with three-phonon scattering and randomly sampled four-phonon processes, after a fit of force constants to given forces (10 atoms, 1,215 three-phonon q-points): 2.2 min on 16 vCPUs (AMD EPYC).", "Together these used 22 vCPU-hours."]}}